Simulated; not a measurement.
{"formula": "SrLa2Fe2O7", "space_group": "I4mm", "property": "phonon spectrum", "method": {"name": "harmonic phonons by finite displacements in r²SCAN+U", "program": "Our DFT code for the forces and phonopy 4.13 for the dynamical matrices, with our own scripts for the force constants, their interpolation and the sums", "known_error": "In our tests of r²SCAN, 11 of 136 crystals with a measured structure had an imaginary mode, and in 7 crystals whose lowest mode was at 20i to 73i cm⁻¹, VASP's lay within 9 cm⁻¹ of it. Those tests had phonopy's usual interpolation, and not this one, which hasn't been tested against measurement. It's least sure for the softest sound waves, which it can make too stiff or too soft, above all in layers, chains or molecules."}, "notes": ["The force constants are from frozen waves at 5 distinct wavevectors, on a superlattice that is at least 7 Å across.", "Its magnetic state has less symmetry than its space group, as has any distortion that comes with it, which can split modes, and where it makes two kinds of one named point, the softer is listed.", "The LO–TO splitting is from Born charges and ε∞ found by perturbation theory in our DFT code with PBEsol+U, on the crystal as relaxed in PBEsol+U, with a U of 3.5 eV on Fe, so the longitudinal modes and the highest frequency are less sure than the rest.", "The optical frequencies at Γ are without the shift of the longitudinal modes.", "The zone's boundary is listed only where a wave doubles the cell.", "A negative frequency is an imaginary one.", "Wavevectors q are in the reciprocal axes of the conventional cell.", "The remaining notes are on the crystal's structure and ground state.", "In our tests on oxides, the gap in r²SCAN with a U missed measured ones by 0.5 eV on average, and was about as often too wide as too narrow.", "r²SCAN+U can choose the wrong magnetic order, or give one to a crystal that really has none."], "caution": "Some of these results are doubtful; see the notes after them.", "structure": {"cell": {"a": 3.905, "c": 20.406}, "sites": [["Sr", "2a", 0, 0, 0], ["La", "2a", 0, 0, 0.177], ["La", "2a", 0, 0, 0.3654], ["Fe", "2a", 0, 0, 0.5821], ["Fe", "2a", 0, 0, 0.7787], ["O", "2a", 0, 0, 0.4805], ["O", "2a", 0, 0, 0.683], ["O", "2a", 0, 0, 0.882], ["O", "4b", 0, 0.5, 0.0903], ["O", "4b", 0, 0.5, 0.2815]], "relaxed_in": "r²SCAN+U (U = 2.5 eV on Fe)", "starting_structure": "a calculated one from the Materials Project"}, "values": {"has_imaginary_modes": true, "most_imaginary_frequency_cm-1": -141, "most_imaginary_at": "q = (1/2, 1/2, 0)", "highest_frequency_cm-1": 750, "optical_frequencies_at_gamma_cm-1": [40, 40, 74, 74, 110, 110, 150, 156, 156, 180, 192, 193, 197, 217, 218, 230, 230, 243, 244, 261, 263, 282, 282, 289, 289, 456, 498, 516, 618, 618, 634, 634, 634], "highest_longitudinal_frequency_at_gamma_cm-1": 696, "frequencies_at_zone_boundary_cm-1": {"q = (1/2, 1/2, 0)": [-141, -122, -115, -46, 29, 51, 89, 102, 105, 122, 130, 136, 154, 167, 199, 214, 233, 264, 265, 320, 329, 361, 363, 372, 372, 385, 396, 396, 423, 456, 476, 516, 524, 539, 733, 750], "q = (1/2, 0, 1/2)": [-98, 52, 80, 85, 89, 103, 115, 125, 145, 147, 153, 186, 186, 200, 225, 244, 253, 253, 270, 276, 287, 291, 299, 311, 323, 353, 384, 402, 458, 475, 489, 537, 608, 627, 680, 702], "q = (0, 0, 1)": [33, 34, 49, 49, 75, 75, 101, 102, 102, 106, 149, 149, 183, 198, 198, 208, 217, 228, 228, 234, 244, 244, 261, 282, 283, 289, 289, 445, 464, 496, 602, 618, 618, 634, 634, 649]}, "dispersion_cm-1": {"(ζ, 0, 0)": {"ζ = 0": [0, 0, 0, 40, 48, 74, 89, 110, 150, 150, 156, 180, 185, 193, 193, 197, 217, 218, 230, 233, 243, 244, 261, 263, 282, 285, 289, 428, 456, 498, 516, 618, 624, 634, 634, 696], "ζ = 1/2*": [-98, 52, 80, 87, 88, 103, 117, 119, 147, 148, 163, 175, 186, 200, 223, 244, 253, 262, 272, 276, 282, 290, 291, 311, 331, 350, 384, 402, 459, 474, 490, 537, 608, 627, 679, 702], "ζ = 1": [33, 34, 49, 49, 75, 75, 101, 102, 102, 106, 149, 149, 183, 198, 198, 208, 217, 228, 228, 234, 244, 244, 261, 282, 283, 289, 289, 445, 464, 496, 602, 618, 618, 634, 634, 649]}, "(ζ, ζ, 0)": {"ζ = 0": [0, 0, 0, 40, 48, 74, 89, 110, 150, 150, 156, 180, 185, 193, 193, 197, 217, 218, 230, 233, 243, 244, 261, 263, 282, 285, 289, 428, 456, 498, 516, 618, 624, 634, 634, 696], "ζ = 1/4*": [-31, 69, 69, 77, 87, 106, 107, 110, 126, 132, 162, 162, 168, 171, 187, 214, 226, 243, 258, 277, 285, 300, 305, 315, 330, 358, 369, 418, 448, 470, 479, 551, 571, 590, 715, 725], "ζ = 1/2": [-141, -122, -115, -46, 29, 51, 89, 102, 105, 122, 130, 136, 154, 167, 199, 214, 233, 264, 265, 320, 329, 361, 363, 372, 372, 385, 396, 396, 423, 456, 476, 516, 524, 539, 733, 750]}, "(0, 0, ζ)": {"ζ = 0": [0, 0, 0, 40, 41, 74, 74, 110, 110, 156, 156, 163, 189, 192, 193, 203, 218, 221, 230, 230, 243, 244, 261, 282, 283, 289, 289, 441, 458, 498, 593, 618, 618, 634, 634, 642], "ζ = 1/2*": [26, 26, 43, 43, 54, 74, 74, 107, 107, 144, 152, 152, 187, 196, 196, 205, 217, 229, 229, 229, 244, 244, 261, 282, 283, 289, 289, 443, 461, 497, 598, 618, 618, 634, 634, 645], "ζ = 1": [33, 34, 49, 49, 75, 75, 101, 102, 102, 106, 149, 149, 183, 198, 198, 208, 217, 228, 228, 234, 244, 244, 261, 282, 283, 289, 289, 445, 464, 496, 602, 618, 618, 634, 634, 649]}}, "density_of_states": {"bin_width_cm-1": 40, "percent_of_modes": [1, 7, 12, 10, 8, 8, 9, 8, 7, 4, 3, 5, 2, 3, 2, 3, 0, 3, 2], "percent_imaginary": 2.7}, "mean_frequency_cm-1": null, "zero_point_energy_meV_per_atom": null, "vibrational_entropy_J_per_K_mol_atoms": null, "isochoric_heat_capacity_J_per_K_mol_atoms": null}, "ground_state": {"method": "r²SCAN+U", "program": "our DFT code", "energy_above_hull_meV_per_atom": 31, "magnetic_order": "antiferromagnetic"}, "notes_on_the_results": {"notes": ["For the interpolation, each force constant, apart from the dipoles' part, which is summed by Ewald's method, is shared among its pair's periodic images, with weights that fall as the seventh power of their distance, and the shares are then adjusted to meet Born and Huang's conditions of rotational invariance and zero stress. That leaves the modes at the superlattice's own wavevectors as they were calculated.", "There are imaginary modes at 3 of the 5 wavevectors that were calculated. The lowest calculated mode is 141i cm⁻¹ at q = (1/2, 1/2, 0). It has 93% of its kinetic energy on O. O moves furthest. So the crystal would distort at 0 K, unless zero-point motion prevents it. Heat can make such a structure stable, which harmonic phonons can't show.", "The sums over the modes don't count as values, since they need every mode to be real. With every imaginary mode, which is 2.7% of all, taken as a real one of the same size, the sums over the zone give a mean frequency of 285 cm⁻¹, a zero-point energy of 53.0 meV per atom, and at 298 K an entropy of 25.2 and a heat capacity of 20.7 J/(K·mol of atoms).", "The forces are those of its calculated antiferromagnetic order at 0 K.", "The dispersion's lines are in the reciprocal axes of the conventional cell, and run from Γ up to the wave that doubles the primitive cell. A point with * is interpolated, which is least sure for the lowest branches, and can make a real mode imaginary, or an imaginary one real. At ζ = 0 the longitudinal modes have their shift for that direction. On a superlattice under 10 Å across, a low mode with * can be off by half or more, as one was in our test of HfVGe. The moments make some equivalent directions unlike. Each line is only one of those, and its indices don't say which."]}, "run_times": {"this_property": ["Our DFT code, r²SCAN+U single point, 97 runs (spin-polarised): from 23 s (24 atoms, 60 k-points) to 2.0 min (48 atoms, 30 k-points) on 16 vCPUs (AMD EPYC), summing to 91 min.", "Our DFT code, PBEsol+U single point (24 atoms, 32 k-points, spin-polarised): 26 s on 4 vCPUs (AMD EPYC).", "Our DFT code, PBEsol+U single point (24 atoms, 128 k-points, spin-polarised): 16 s on 16 vCPUs (AMD EPYC).", "Our DFT code, PBEsol+U relaxation (24 atoms, 32 k-points, spin-polarised, 7 steps): 19 s on 16 vCPUs (AMD EPYC).", "Our DFT code, PBEsol+U single point with band energies, 2 runs (24 atoms, 128 k-points, spin-polarised): 34 s (bands at 40 k-points) and 36 s (bands at 56 k-points) on 16 vCPUs (AMD EPYC).", "Our DFT code, PBEsol+U DFPT permittivity and Born charges with their ground state (24 atoms, 48 k-points, further k-points of its own for the field's response, spin-polarised): 51 s on 16 vCPUs (AMD EPYC).", "phonopy, phonon spectrum and thermal properties from given force constants (12 atoms): 7 s on 4 vCPUs (Intel Xeon).", "phonopy, phonon spectrum and thermal properties from given force constants (12 atoms): 22 s on 1 vCPU (Intel Xeon).", "phonopy, phonon density of states from given force constants (12 atoms): 8 s on 1 vCPU (Intel Xeon).", "phonopy, phonon dispersion from given force constants (12 atoms): 1 s on 1 vCPU (Intel Xeon).", "Together these used 25 vCPU-hours."]}}